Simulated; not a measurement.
{"formula": "Mg2Rh3Ir3B4", "space_group": "Pm", "property": "Mössbauer parameters", "of": {"nucleus": "193Ir"}, "method": {"name": "r²SCAN", "program": "dft", "known_error": "These runs use's own PAW data, which differ from the ground state's."}, "notes": ["Spin–orbit coupling is left out, which can move the gradients at and beside Ir. In our tests it moved some heavy elements' by next to nothing, and Bi's in Bi₂Se₃ by over half."], "values": {"sites": {"Ir1": {"isomer_shift_mm_per_s": -0.32, "quadrupole_splitting_mm_per_s": 2.3, "Vzz_1e21_V_per_m2": 14.9, "asymmetry": 0.06, "Vzz_axis": "at 84° to its shortest bond (to B)"}, "Ir2": {"isomer_shift_mm_per_s": -0.16, "quadrupole_splitting_mm_per_s": 1.91, "Vzz_1e21_V_per_m2": 12.4, "asymmetry": 0.13, "Vzz_axis": "at 80° to its shortest bond (to B)"}, "Ir3": {"isomer_shift_mm_per_s": -0.29, "quadrupole_splitting_mm_per_s": 2.32, "Vzz_1e21_V_per_m2": 15.0, "asymmetry": 0.07, "Vzz_axis": "at 81° to its shortest bond (to B)"}}, "mean_isomer_shift_mm_per_s": -0.25}, "structure": {"cell": {"a": 5.442, "b": 2.869, "c": 9.638, "beta": 90}, "sites": [["Mg", "1a", 0, 0, 0], ["Mg", "1a", 0.4779, 0, 0.4865], ["Rh", "1b", 0.1646, 0.5, 0.7654], ["Rh", "1b", 0.2937, 0.5, 0.2574], ["Rh", "1b", 0.7941, 0.5, 0.2219], ["Ir", "1b", 0.4892, 0.5, 0.9893], ["Ir", "1b", 0.6631, 0.5, 0.7126], ["Ir", "1b", 0.9934, 0.5, 0.4907], ["B", "1a", 0.0232, 0, 0.3261], ["B", "1a", 0.4438, 0, 0.8239], ["B", "1a", 0.5245, 0, 0.1541], ["B", "1a", 0.9414, 0, 0.6564]], "relaxed_in": "r²SCAN", "starting_structure": "a guess, made by putting other elements into another crystal's structure, and relaxing or resizing it with learned potentials"}, "ground_state": {"method": "r²SCAN", "program": "dft", "energy_above_hull_meV_per_atom": 0, "magnetic_order": "none"}, "notes_on_the_results": {"notes": ["The parameters are for atoms at rest. Velocities are for the γ ray of 73 keV. The splitting has the sign of eQVzz, for the ground level's tabulated quadrupole moment Q of +751 mb (Stone, IAEA, INDC(NDS)-0833, 2021). A site's number counts its element's sites in the structure's order.", "By Löwdin's projections in the DFT code, Ir1's d orbitals hold 7.98 electrons, and dxy + dx²−y² − (dxz + dyz)/2 − dz² is −0.52, with z along the axis of Vzz; Ir2's d orbitals hold 7.97 electrons, and dxy + dx²−y² − (dxz + dyz)/2 − dz² is −0.50, with z along the axis of Vzz; Ir3's d orbitals hold 7.98 electrons, and dxy + dx²−y² − (dxz + dyz)/2 − dz² is −0.51, with z along the axis of Vzz. These counts move charge from anions to cations, so they compare only between sites with like neighbours, and to about 0.03 electron. A positive imbalance makes Vzz more positive, but uneven p orbitals, which aren't counted, often outweigh it.", "The isomer shift is against Ir metal, from the density at the nucleus by a straight line that is fitted to the measured shifts of 7 sites. So few sites make the known error itself unsure, and five of them are complex ions, which we calculated in salts of our own choice."]}, "run_times": {"this_property": ["r²SCAN single point with electric field gradients (12 atoms, 1,224 k-points): 78 s on 4 vCPUs (Intel Xeon).", "r²SCAN single point with electric field gradients on a coarser k-mesh as a check (12 atoms, 616 k-points): 87 s on 4 vCPUs (Intel Xeon).", "r²SCAN single point (12 atoms, 616 k-points): 24 s on 16 vCPUs (AMD EPYC).", "Together these used 17 vCPU-minutes."]}}